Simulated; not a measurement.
{"formula": "Na5LiCo2(CO3)2(PO4)2", "space_group": "P1", "property": "effective masses", "method": {"name": "r²SCAN+U without spin–orbit coupling or phonons, as the bare bands' conductivity masses, averaged over each edge's carriers at 300 K", "program": "The DFT code and BoltzTraP2 26.3.1"}, "notes": ["A carrier's mass is the harmonic mean over directions.", "The distance to the next band is the least at one k-point, among the states within 0.1 eV of the edge.", "The moments are held in their order, which a real crystal may have lost at 300 K. Another order, even of nearly the same energy, can halve or double a heavy mass.", "Values are capped at 50 mₑ. A heavier mass is only rough, and the interpolation's noise can make it far too light.", "These masses can depend strongly on the U, and with the same U two codes differed by a quarter in one of our tests. Real carriers in such a crystal may hop as small polarons, which are left out.", "The remaining notes are on the crystal's structure and ground state.", "In our tests on oxides, the gap in r²SCAN with a U missed measured ones by 0.5 eV on average, and was about as often too wide as too narrow.", "r²SCAN+U can choose the wrong magnetic order, or give one to a crystal that really has none."], "caution": "Some of these results are doubtful; see the notes after them.", "structure": {"cell": {"a": 5.077, "b": 6.563, "c": 8.8, "alpha": 91.33, "beta": 90.53, "gamma": 89.77}, "sites": [["Na", "1a", 0, 0, 0], ["Na", "1a", 0.0031, 0.5049, -0.0021], ["Na", "1a", 0.4974, -0.0003, 0.5212], ["Na", "1a", 0.5155, 0.7441, 0.1806], ["Na", "1a", 0.9913, 0.2665, 0.3446], ["Li", "1a", 0.5356, 0.477, 0.5524], ["Co", "1a", 0.5309, 0.2531, 0.9097], ["Co", "1a", 0.9658, 0.7483, 0.6126], ["C", "1a", 0.0245, 0.7485, 0.3223], ["C", "1a", 0.4856, 0.2615, 0.2052], ["P", "1a", 0.0454, 0.2537, 0.6732], ["P", "1a", 0.4482, 0.7467, 0.842], ["O", "1a", 0.0416, 0.7587, 0.1772], ["O", "1a", 0.1454, 0.7421, 0.8198], ["O", "1a", 0.2315, 0.7296, 0.4062], ["O", "1a", 0.2751, 0.2634, 0.1218], ["O", "1a", 0.348, 0.2788, 0.6945], ["O", "1a", 0.4741, 0.266, 0.3506], ["O", "1a", 0.5227, 0.9416, 0.9344], ["O", "1a", 0.5324, 0.5671, 0.9423], ["O", "1a", 0.577, 0.7361, 0.6849], ["O", "1a", 0.7096, 0.2544, 0.1365], ["O", "1a", 0.7971, 0.7558, 0.3863], ["O", "1a", 0.9166, 0.244, 0.8297], ["O", "1a", 0.9307, 0.4314, 0.5814], ["O", "1a", 0.9915, 0.0594, 0.576]], "relaxed_in": "r²SCAN+U (U = 2.3 eV on Co)", "starting_structure": "a calculated one from the Materials Project"}, "values": {"electron_mass_mₑ": "over 50", "electron_masses_by_direction_mₑ": {"at 9° from [1−10]": "over 50", "at 9° from the normal to the ab plane": "over 50", "at 16° from [110]": "over 50"}, "electron_density_of_states_mass_mₑ": 24, "effective_density_of_conduction_states_at_300_K_per_cm3": 2.9e+21, "distance_to_the_next_conduction_band_of_its_spin_eV": 0.2, "hole_mass_mₑ": "over 50", "hole_masses_by_direction_mₑ": {"at 11° from b": 36, "at 11° from the normal to the bc plane": "over 50", "along c": "over 50"}, "hole_density_of_states_mass_mₑ": 18, "effective_density_of_valence_states_at_300_K_per_cm3": 1.9e+21, "distance_to_the_next_valence_band_of_its_spin_eV": 0.12}, "ground_state": {"method": "r²SCAN+U", "program": "dft", "energy_above_hull_meV_per_atom": 12, "magnetic_order": "antiferromagnetic"}, "notes_on_the_results": {"notes": ["Electrons: 2100 mₑ at 9° from [1−10], 3300 at 9° from the normal to the ab plane and 17000 at 16° from [110], with a harmonic mean of 3600. Their density-of-states mass, with all bands and valleys, is 24.0 mₑ. At the edge's own wavevector, the next band of its spin lies 0.21 eV higher. Among the states within 0.1 eV of the edge, that vertical distance falls to about 0.20 eV.", "Holes: 35.9 mₑ at 11° from b, 270 at 11° from the normal to the bc plane and 1100 along c, with a harmonic mean of 92. Their density-of-states mass, with all bands and valleys, is 17.7 mₑ. At the edge's own wavevector, the next band of its spin lies 0.16 eV lower. Among the states within 0.1 eV of the edge, that vertical distance falls to about 0.12 eV.", "The magnetic cell is twice as large as the crystal's primitive cell. That folds the bands, so the next band can be the same one, brought from another wavevector."], "on_the_method": {"known_error": "We have no test on magnets or on bands as narrow as its electrons' and holes', whose masses depend strongly on the functional and the U, and whose real carriers often hop as small polarons."}}, "run_times": {"this_property": ["r²SCAN+U single point with band energies, 6 runs (52 atoms, 72 k-points, spin-polarised): from 2.6 min (bands at 46 k-points) to 11 min (bands at 160 k-points) on 16 vCPUs (Intel Xeon), summing to 46 min.", "BoltzTraP2, band interpolation and Boltzmann transport (52 atoms, 18 bands, 46 irreducible k-points): 4 s on 4 vCPUs (Intel Xeon).", "Together these used 12 vCPU-hours."]}}